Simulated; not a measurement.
{"formula": "Pt2AuZn2", "space_group": "P4/mbm", "property": "Bader charges", "method": {"name": "r²SCAN, with Bader's analysis of the density", "program": "our DFT code", "known_error": "In our tests on over 100 crystals, our DFT code's and VASP's mean charges of an element differed by 0.01 e in the median, and by about 0.3 e at most, in perchlorates, where our DFT code's match a calculation with all the electrons."}, "notes": ["A Bader charge is not an oxidation state: in a salt it's usually smaller, and in an alloy it also counts how the atoms share the space.", "Our own script averages the atoms' charges, and gives any maximum of the density on a bond between two like atoms of a non-metal or metalloid to those atoms.", "Electrons between the atoms, as in an electride, count as an atom's unless the density has a maximum there.", "The values leave out spin–orbit coupling."], "values": {"mean_charges_e": {"Pt": -0.63, "Au": -0.1, "Zn": 0.68}, "mean_basin_volumes_Å3": {"Pt": 18.4, "Au": 19.3, "Zn": 10.6}}, "structure": {"cell": {"a": 7.378, "c": 2.84}, "sites": [["Pt", "4g", 0.1386, 0.6386, 0], ["Au", "2a", 0, 0, 0], ["Zn", "4h", 0.3406, 0.8406, 0.5]], "relaxed_in": "r²SCAN", "starting_structure": "a calculated one from the Alexandria database"}, "ground_state": {"method": "r²SCAN", "program": "our DFT code", "energy_above_hull_meV_per_atom": 91, "magnetic_order": "none"}, "run_times": {"this_property": ["Our DFT code, r²SCAN single point with Bader charges (10 atoms, 550 k-points): 23 s on 4 vCPUs (AMD EPYC)."]}}